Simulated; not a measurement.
{"formula": "MgRuZn", "space_group": "Imma", "property": "plasma frequency and Fermi velocity", "method": {"name": "r²SCAN", "program": "The DFT code and BoltzTraP2 26.3.1", "known_error": "In our tests on 28 metals, its plasma frequencies missed the measured ones by 13% in the median and were mostly too high, most of all in the magnets Fe and FeSn, at 1.7 and 2.6 times the measured."}, "notes": ["BoltzTraP2 interpolated the bands from 865 irreducible k-points. The sums over the Fermi surface are at 300 K, without spin–orbit coupling. The plasma frequency is Drude's, unscreened. All electrons are taken to have one mean free path λ, which isn't calculated. Correlations that make electrons heavier are left out."], "values": {"plasma_frequency_eV": 5.2, "rms_fermi_velocity_1e5_m_per_s": 6.07, "resistivity_times_mean_free_path_1e-16_ohm_m2": 11.6, "lowest_plasma_frequency_eV": 4.58, "highest_plasma_frequency_eV": 5.58, "resistivity_times_mean_free_path_along_best_axis_1e-16_ohm_m2": 9.34, "resistivity_times_mean_free_path_along_worst_axis_1e-16_ohm_m2": 15.5}, "structure": {"cell": {"a": 5.05, "b": 5.042, "c": 7.392}, "sites": [["Mg", "4e", 0, 0.25, 0.6339], ["Ru", "4a", 0, 0, 0], ["Zn", "4c", 0.25, 0.25, 0.25]], "relaxed_in": "r²SCAN", "starting_structure": "a calculated one from the Alexandria database"}, "ground_state": {"method": "r²SCAN", "program": "dft", "energy_above_hull_meV_per_atom": 55, "magnetic_order": "none"}, "notes_on_the_results": {"notes": ["The plasma frequency is 5.58 eV along b, 5.40 along c and 4.58 along a, with a root mean square of 5.20. On their own k-mesh, these sums have 0.44 states per eV and atom at the Fermi level.", "The resistivity times λ is 9.34 × 10⁻¹⁶ Ω m² along b, 11.4 along c and 15.5 along a, with a harmonic mean of 11.6."]}, "run_times": {"this_property": ["r²SCAN single point with band energies, 3 runs (6 atoms, 480 k-points): from 14 s (bands at 125 k-points) to 22 s (bands at 320 k-points) on 4 vCPUs (AMD EPYC), summing to 56 s.", "r²SCAN single point with band energies, 2 runs (6 atoms, 480 k-points): 10 s (bands at 343 k-points) and 12 s (bands at 865 k-points) on 16 vCPUs (AMD EPYC).", "BoltzTraP2, band interpolation and Boltzmann transport, 3 runs (6 atoms, 5 bands): from 11 s (125 irreducible k-points) to 14 s (865 irreducible k-points) on 4 vCPUs (Intel Xeon), summing to 37 s.", "Together these used 12 vCPU-minutes."]}}